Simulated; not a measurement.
{"formula": "TaCoRuIr", "space_group": "Pmmm", "property": "magnetic moments under pressure", "method": {"name": "r²SCAN, from cells of slightly less and more volume with the shape and atoms relaxed, at 0 K", "program": "dft", "known_error": "In our tests of r²SCAN on three strongly magnetic metals, the net moment's fall with pressure was within 12% of the measured one in two of them, but three times too small in YFe₂, and in 29 crystals whose d ln m/d ln V was 1 or more, another meta-GGA found no magnetic order in half, and typically differed by a factor of two in the rest."}, "notes": ["The values leave out spin–orbit coupling.", "The remaining notes are on the crystal's structure and ground state.", "r²SCAN puts the magnetic metals Cr, Fe and Co too low in energy beside many of their compounds, so one that has been made can seem unstable, most of all where that element is among its competing phases.", "r²SCAN can give a metal moments that are too large, or that the real one lacks, and can choose the wrong order."], "structure": {"cell": {"a": 3.727, "b": 3.863, "c": 3.869}, "sites": [["Ta", "1a", 0, 0, 0], ["Co", "1g", 0, 0.5, 0.5], ["Ru", "1f", 0.5, 0.5, 0], ["Ir", "1d", 0.5, 0, 0.5]], "relaxed_in": "r²SCAN", "starting_structure": "a calculated one from the Alexandria database"}, "values": {"log_moment_slope_with_log_volume": 3.75, "hydrostatic_bulk_modulus_GPa": 265}, "ground_state": {"method": "r²SCAN", "program": "dft", "energy_above_hull_meV_per_atom": 58, "magnetic_order": "antiferromagnetic"}, "notes_on_the_results": {"notes": ["With 2% less and more volume (steps of 0.02 in ln V), and the shape and atoms relaxed, in the same magnetic order, the pressure changes by +5.52 and −5.06 GPa, which is a bulk modulus of 265 GPa. Each 1% of volume changes a by 0.18%, b by 0.49% and c by 0.33%.", "The integral of the spin density's size, which is 0.44 μB per atom, changes by −7.97% when squeezed and by +7.01% when stretched, so d ln m/d ln V is 3.75."]}, "run_times": {"this_property": ["r²SCAN relaxation in a fixed cell, 8 runs (8 atoms, 800 k-points, spin-polarised, 1 step): 20 to 32 s each on 16 vCPUs (AMD EPYC), summing to 3.4 min."]}}